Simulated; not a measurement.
{"formula": "Zr2W2C3", "space_group": "C2/m", "property": "relaxed structure and formation energy", "method": {"name": "r²SCAN", "program": "our DFT code", "known_error": "On alloys and other crystals with few anions or none in our tests, it missed measured formation enthalpies by 0.05 eV per atom and volumes by 1.5% on average. Its competing phases and elements may have used any of our builds. Put on one zero, their energies agreed within 0.13 meV per atom in nine of ten, but about one magnetic run in fifty ended in another state."}, "notes": ["A learned potential took the relaxation's first steps, and DFT finished it. No distortion of lower symmetry was looked for, except any that an order of spins or orbitals brings, so the crystal may be unstable against one.", "The values with spin–orbit coupling rest on a further run, with no atom moved. All the others leave it out. In our tests on six compounds, our DFT code and VASP differed by 0.01 eV per atom on average in the coupling's effect on the formation energy.", "The hull is built from a list of measured and predicted phases of these elements, in the same method. Most of those were relaxed by a learned potential and then loosely by DFT, which in a few left the potential's cell as it was.", "In our tests the cohesive energies of 22 transition metals missed by 0.4 eV per atom on average, and a compound carries its elements' errors in proportion.", "The states at the Fermi level are averaged over about 0.1 eV.", "A label such as C1 counts that element's sites, in the structure's order.", "The formation energy is relative to ω-Zr (lower in r²SCAN than its usual form), bcc W and graphite.", "Our list of phases has no other structure of this formula, so none was compared."], "structure": {"cell": {"a": 11.093, "b": 3.191, "c": 5.487, "beta": 108.83}, "sites": [["Zr", "4i", 0.3858, 0, 0.1626], ["W", "4i", 0.1485, 0, 0.3396], ["C", "2a", 0, 0, 0], ["C", "4i", 0.2476, 0, 0.749]], "relaxed_in": "r²SCAN", "before_relaxation": {"source": "a calculated one from the Alexandria database", "space_group": "C2/m", "cell": {"a": 11.138, "b": 3.206, "c": 5.507, "beta": 108.49}, "sites": [["Zr", "4i", 0.3858, 0, 0.1612], ["W", "4i", 0.1482, 0, 0.3396], ["C", "2a", 0, 0, 0], ["C", "4i", 0.2476, 0, 0.7479]]}}, "values": {"formation_energy_eV_per_atom": -0.586, "energy_above_hull_meV_per_atom": 37, "cohesive_energy_eV_per_atom": 7.75, "band_gap_eV": 0.0, "states_at_fermi_level_per_eV_per_atom": 0.38, "unenhanced_sommerfeld_coefficient_mJ_per_K2_per_mol_of_atoms": 0.91, "density_g_per_cm3": 10.59, "volume_Å3_per_atom": 13.13, "magnetic_order": "none", "formation_energy_with_spin_orbit_eV_per_atom": -0.576, "band_gap_with_spin_orbit_eV": 0.0, "states_at_fermi_level_with_spin_orbit_per_eV_per_atom": 0.37, "dimensions_of_bonding": 3, "is_polar": false, "nearest_neighbours_Å": {"W–C": 2.05, "Zr–C": 2.29}, "neighbours": {"Zr": "5 C (1 at 2.29, 2 at 2.33 and 2 at 2.38 Å), 7 W at 3.09 to 3.29 Å and 6 Zr at 3.19 to 3.75 Å", "W": "4 C (1 at 2.05, 2 at 2.11 and 1 at 2.16 Å), 4 W (2 at 2.86 and 2 at 3.19 Å) and 7 Zr at 3.09 to 3.29 Å", "C1": "2 W at 2.05 Å (180° apart) and 4 Zr at 2.38 Å", "C2": "3 W (2 at 2.11 and 1 at 2.16 Å) and 3 Zr (1 at 2.29 and 2 at 2.33 Å)"}, "lowest_mixture_of_other_formulas": [{"formula": "ZrC", "space_group": "Fm-3m", "share_of_atoms": 0.571, "formation_energy_eV_per_atom": -1.003, "structure_is_from": "the Materials Project"}, {"formula": "WC", "space_group": "P-6m2", "share_of_atoms": 0.286, "formation_energy_eV_per_atom": -0.177, "structure_is_from": "the Materials Project"}, {"formula": "W", "share_of_atoms": 0.143}], "energy_above_that_mixture_meV_per_atom": 37}, "notes_on_the_results": {"notes": ["Through its 5 C, Zr shares edges with 5 Zr and 3 W, and corners with 2 Zr (Zr–C–Zr 180°) and 7 W. Through its 4 C, W shares edges with 3 Zr and 2 W, and corners with 7 Zr and 3 W (W–C–W 98 to 180°).", "No lower state came from starting with parallel or opposed spins."]}, "run_times": {"relaxation_and_ground_state": ["The learned potential PET-MAD, first guess at the structure, which DFT may not use (7 atoms): 14 s on 4 vCPUs (AMD EPYC).", "Our DFT code, r²SCAN single point, 9 runs (7 atoms): from 10 s (392 k-points, light settings) to 23 s (972 k-points) on 4 vCPUs (AMD EPYC), summing to 2.1 min.", "Our DFT code, r²SCAN single point, 4 runs (14 atoms, spin-polarised, light settings): from 8 s to 19 s (both of those: 216 k-points) on 16 vCPUs (AMD EPYC), summing to 48 s.", "Our DFT code, r²SCAN relaxation, 2 runs (7 atoms): 9 s (432 k-points, 6 steps) and 14 s (972 k-points, 4 steps) on 16 vCPUs (AMD EPYC).", "Our DFT code, r²SCAN single point with band energies (7 atoms, 525 k-points, bands at 614 k-points): 10 s on 16 vCPUs (AMD EPYC).", "Our DFT code, r²SCAN single point with density of states (7 atoms, 225 k-points, 1,800-point k-mesh for the density of states): 9 s on 16 vCPUs (AMD EPYC).", "Our DFT code, r²SCAN+SOC single point with density of states (7 atoms, 225 k-points, 1,800-point k-mesh for the density of states): 28 s on 16 vCPUs (AMD EPYC).", "Together these used 41 vCPU-minutes."]}}